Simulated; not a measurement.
{"formula": "CsLu7Se11", "space_group": "Cmce", "property": "relaxed structure and ground state", "method": {"name": "RPBE", "program": "dft", "in_general": "The crystal is relaxed with density functional theory in a plane-wave PAW code, using RPBE, a GGA functional, with spin. DFT starts from a learned potential's guess (PET-MAD or PET-OMat) where that lies near the starting structure, and from the starting structure too where the guess goes far. A few collinear magnetic orders are tried wherever a moment survives, and the relaxation keeps the starting symmetry unless such an order lowers it. All this is at 0 K, for perfectly ordered crystals, without zero-point energy, spin–orbit coupling, a Hubbard U or long-range dispersion forces."}, "structure": {"cell": {"a": 16.338, "b": 14.147, "c": 19.942}, "sites": [["Cs", "8f", 0, 0.0861, 0.0987], ["Lu", "8c", 0.25, 0.25, 0], ["Lu", "8d", 0.3762, 0, 0], ["Lu", "8f", 0, 0.0942, 0.6754], ["Lu", "16g", 0.1272, 0.1747, 0.328], ["Lu", "16g", 0.2483, 0.0821, 0.8404], ["Se", "8e", 0.25, 0.2604, 0.25], ["Se", "8f", 0, 0.0742, 0.4096], ["Se", "8f", 0, 0.2402, 0.2489], ["Se", "16g", 0.1248, 0.1623, 0.5818], ["Se", "16g", 0.1307, 0.1712, 0.9162], ["Se", "16g", 0.1294, 0.0023, 0.7458], ["Se", "16g", 0.2433, 0.0854, 0.4175]], "relaxed_in": "RPBE", "starting_structure": "a measured one from the Crystallography Open Database", "before_relaxation": {"space_group": "Cmce", "cell": {"a": 15.849, "b": 13.858, "c": 19.509}, "sites": [["Cs", "8f", 0, 0.0869, 0.0931], ["Lu", "8c", 0.25, 0.25, 0], ["Lu", "8d", 0.3752, 0, 0], ["Lu", "8f", 0, 0.0953, 0.6754], ["Lu", "16g", 0.1266, 0.1742, 0.3281], ["Lu", "16g", 0.2456, 0.0816, 0.8405], ["Se", "8e", 0.25, 0.2606, 0.25], ["Se", "8f", 0, 0.0756, 0.4104], ["Se", "8f", 0, 0.237, 0.2459], ["Se", "16g", 0.1244, 0.1634, 0.5818], ["Se", "16g", 0.1264, 0.1703, 0.9175], ["Se", "16g", 0.1288, 0.0015, 0.7468], ["Se", "16g", 0.2468, 0.0861, 0.417]]}}, "values": {"volume_Å3_per_atom": 30.32, "density_g_per_cm3": 6.42, "formation_energy_eV_per_atom": -1.744, "band_gap_eV": 1.74, "least_direct_gap_eV": 1.83, "magnetic_order": "none"}, "measured": ["Measured at an unlisted temperature: a = 15.849 Å, b = 13.858 Å and c = 19.509 Å (Lin et al., Inorganic Chemistry, 2012; COD 4328907). The relaxed volume is 7.6% larger. In the measured cell, the relaxed fractional coordinates put every atom within 0.11 Å of its measured place. One Cs atom's nearest Cs in the measured crystal lies at 4.36 Å, and in the relaxed one those two lie 4.63 Å apart. Either the calculation or the measurement may be at fault, since published coordinates are often much less sure than the cell."], "notes_on_the_results": {"notes": ["Relaxed CsLu₇Se₁₁: space group Cmce, 76 atoms in the primitive cell, 30.32 Å³ per atom, 6.42 g/cm³", "Neighbours: Cs has 11 Se at 3.71 to 4.39 Å. Lu1, Lu2 and Lu4 have 6 Se at 2.77 to 3.00 Å [LuSe₆ octahedron, angles 83 to 96°]. Lu3 has 6 Se at 2.76 to 2.93 Å [LuSe₆ octahedron, angles 84 to 97°]. Lu5 has 6 Se at 2.75 to 2.93 Å and 1 Lu at 3.61 Å [LuSe₆ octahedron, angles 84 to 97°]. Se1 has 4 Lu (2 at 2.81 and 2 at 2.87 Å). Se2 has 5 Lu (2 at 2.91, 1 at 2.92 and 2 at 3.00 Å). Se3 has 3 Lu (1 at 2.76 and 2 at 2.77 Å) and 1 Cs at 3.71 Å. Se4 and Se6 have 4 Lu at 2.82 to 2.93 Å and 1 Cs at 3.96 to 4.11 Å. Se5 has 3 Lu (1 at 2.75 and 2 at 2.80 Å) and 2 Cs at 4.23 and 4.39 Å. Se7 has 4 Lu at 2.82 to 2.89 Å and 1 Cs at 4.21 Å.", "Formation energy: −1.744 eV per atom, from bcc Cs (space group Im-3m), hcp Lu (space group P6_3/mmc) and trigonal Se (space group P3_121).", "Magnetism: no moments survive from a start with parallel spins.", "Band gap (RPBE): 1.74 eV, indirect, from Γ to the zone-boundary point k = (1, 0, 0). The least direct gap is 1.83 eV, at the zone-boundary point k = (1, 0, 0). Here k is in the reciprocal axes of the conventional cell."]}, "run_times": {"this_calculation": ["The learned potential PET-MAD, first guess at the structure, which DFT may not use (76 atoms): 16 s on 4 vCPUs (AMD EPYC).", "RPBE single point, 2 runs (76 atoms): 75 s (8 k-points, spin-polarised) and 2.1 min (18 k-points) on 16 vCPUs.", "RPBE relaxation (76 atoms, 8 k-points, 5 steps): 2.1 min on 16 vCPUs (Intel Xeon).", "RPBE single point with band energies, 2 runs (76 atoms, 8 k-points): 67 s (bands at 8 k-points) and 2.2 min (bands at 13 k-points) on 16 vCPUs.", "Together these used 2.4 vCPU-hours."]}}